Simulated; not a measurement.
{"series": "The size of Mo on a site of Ni in metals", "what_changes": "the host", "about": "These values are gathered from the members' own records, and the series may have further members that aren't given here. A pair of members is compared in the methods that have both. The methods disagree on it if two put it in opposite orders, each by more than any stated margin, and it's otherwise too close to tell if one is within that margin. Signs are counted likewise. A percentage is null where the mean size is within the margin. Agreement between methods doesn't show that they're right.", "quantities": [{"quantity": "the relaxation volume, in Å³", "methods_and_checks": ["Plane-wave PAW DFT, from supercells' stresses, with each method on its own lattice. On about 4×4×4 k-points the main method (PBEsol, or RPBE in Fe, Co and Ni) missed 63 measured volumes of solutes and vacancies in elemental metals by just over 25% of their mean size on average, with every clear sign right, which narrowly fails a mark that was set beforehand. It was worst in iron and for both vacancies that were checked, whose contractions came out about twice the measured ones. No compound was checked. The series' departures from straight lines depend on the k-mesh, and are unsure."], "members": [{"member": "B2 NiAl", "PBEsol": 7.8, "r²SCAN": 8.1, "RPBE": 8.0}, {"member": "fluorite-type NiSi2", "PBEsol": 6.8, "r²SCAN": 7.9, "RPBE": 6.8}, {"member": "orthorhombic NiSi", "PBEsol": 8.7, "r²SCAN": 8.9, "RPBE": 8.6}], "agreement": {"margin": 0.7, "all methods": {"on_each_member's_sign": {"agree": 3, "disagree": 0}, "on_each_pair's_order": {"agree": 1, "disagree": 0, "too_close_to_tell": 2}}, "r²SCAN against PBEsol": {"on_each_member's_sign": {"agree": 3, "disagree": 0}, "on_each_pair's_order": {"agree": 2, "disagree": 0, "too_close_to_tell": 1}, "mean_difference": 0.533, "mean_absolute_difference_as_percent_of_the_mean_size": 6.9, "mean_absolute_difference_in_changes_between_members_as_percent_of_their_mean_size": 47.4}, "RPBE against PBEsol": {"on_each_member's_sign": {"agree": 3, "disagree": 0}, "on_each_pair's_order": {"agree": 2, "disagree": 0, "too_close_to_tell": 1}, "mean_difference": 0.0333, "mean_absolute_difference_as_percent_of_the_mean_size": 1.3, "mean_absolute_difference_in_changes_between_members_as_percent_of_their_mean_size": 15.8}}}]}